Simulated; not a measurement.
{"film": "amorphous InGaZnO₄", "defect": "one H in an oxygen vacancy", "method": "Plane-wave PAW DFT in VASP 6.6.1, with the potentials In_d, Ga_d_GW, Zn, O and H, at 450 eV, in a periodic amorphous cell of about 72 metal atoms, made self-consistent at the one k-point (¼, ¼, ¼). Each run begins with a rough one in PBEsol, which in a charged cell gives a BRMIX warning, as it starts from neutral atoms. Every run is a single point at a structure that r²SCAN relaxed in our DFT code, in a cell that a learned potential had quenched. A defect's structure is a minimum from a search about one site. It needn't be the lowest there, nor its charge the stable one. The cell has one defect for about 100 O, and a uniform background cancels any charge. Its O are matched to the perfect film's by the least movement, which also names any vacant site, and a distance from the defect is from the nearest of that site and its H. r²SCAN and LAK are meta-GGAs, and HSE06 is a screened hybrid. A shift is a core electron's binding energy, as XPS sees it, less its element's mean in the perfect cell. An initial-state shift has no hole, and is that of the depth of r²SCAN's 1s level, for the metals too. A shift with the hole comes from the cost in total energy of taking an electron from one atom's O 1s, In 3d, Ga 2p or Zn 2p shell and out of the cell, while the valence electrons relax, without spin, and the atoms and the other core electrons are held. That cost less the 1s level's depth is set against its mean over eight O, or two atoms of that metal, drawn at random from the perfect cell, and the difference is added to the initial-state shift. A defect's cell is aligned with the perfect one on the levels of the half of the atoms that lie furthest from the defect. The atoms described are any hydroxyl's O, the nearest metal to any H on metal and, where electrons are trapped, the nearby metal or pair of metals whose spheres gain most s electrons in r²SCAN. Beside an H, those must also match the metals that hold the electrons in our DFT code. If that leaves no O or no metal, the most changed one is added, which is that within 4 Å whose 1s level the defect moves most, up or down. In, Ga and Zn count as bonded to O within 2.65, 2.35 and 2.5 Å, and to H within 2.45, 2.2 and 2.25, and H to O within 1.3.", "film's_making": "The film is modelled by 8 cubic, periodic and stoichiometric cells of 168 atoms, with no surface and no hydrogen of their own. A learned potential cooled each from a melt, at 10 K/ps from 1,900 to 700 K, at no pressure. r²SCAN relaxed the cells to zero pressure, though a cube keeps a shear stress of about 1 GPa, and aged them: it put a vacancy (neutral, and +2) or a proton at each O, or a hydride beside each metal atom, relaxed, undid that and relaxed again, and kept any form that was over 0.04 eV lower with no O–O or metal–metal bond. A wider search can still find lower ones. A sputtered or ALD film isn't made so, and its structure may differ.", "known_errors": "An initial-state shift can have the wrong sign beside a defect: in our first 450 or so defects, r²SCAN's hole added 0.4 to 1.0 eV at a hydroxyl, and took 0.3 to 1.0 eV from a metal with trapped electrons, 0.2 ± 0.1 from a hydride's metal and 0.1 ± 0.2 from an O beside a vacancy. Beside a charged defect that was alone, with no free carriers, the shifts would be roughly 0.2 eV higher for each positive charge and lower for each negative one, which can be 100% of them, and that isn't added. The few drawn atoms leave the zero of the shifts with a hole unsure by about 0.04 eV, or 8% of a shift of 0.5 eV. In five defects' cells, a cutoff of 600 eV or four k-points moved r²SCAN's shifts by at most 0.01 eV, or 2% of their mean size. Between gases, such shifts were within about 5% of those of PySCF with all electrons, though each metal had only two or three gases. No larger cell was tried, and no second code has repeated a film.", "lab_check": "Against hydroxyls' measured O 1s shifts in eight crystalline hydroxides and oxyhydroxides, r²SCAN's were 14% (0.16 eV) off on average, mostly too small, which passes our bar of 25%. LAK's and HSE06's were 12% off. In amorphous InGaZnO₄, ZnGa₂O₄ and ZnAl₂O₄, seven separations of O 1s from a metal's line, less the same in that metal's own oxide, were 92% (0.23 eV) off in r²SCAN, which misses that bar, though the sources themselves scatter by 0.1 to 0.3 eV. The shifts of metal–metal bonds in GaSe and InSe had the right sign and were 33% too small, but are too few for a test. No shift at a vacancy or a hydride was checked.", "series": "XPS shifts: single H atoms in oxygen vacancies in amorphous InGaZnO₄", "cell": {"name": "cell 4, site 130, from a later search", "atoms_with_no_defect": "In24 Ga24 Zn24 O96", "side_Å": 12.96, "film's_density_g/cm³": 5.84}, "charge": "−1", "hydrogen_is": "H on metal", "metals_about_the_vacant_site_in_the_perfect_film": "Ga2Zn", "atoms_within_4_Å_of_the_defect_or_described_below,_by_their_numbers_in_this_cell,_xyz_in_Å": "the vacant site: -0.07 0.37 -1.60; H 167: 0.00 0.00 0.00; Ga 29: -0.65 -0.27 -2.66; Ga 25: -1.51 0.66 0.15; Ga 47: 1.15 0.99 1.03; Zn 70: 1.67 0.83 -2.32; O 154: -2.12 0.23 -1.59; O 96: -0.37 2.20 0.84; O 118: 2.37 0.27 -0.24; O 133: -1.98 -1.04 0.96; O 159: -0.58 -2.06 -1.98; O 132: 0.65 -0.05 2.48; Zn 57: -1.70 -2.38 -0.49; O 83: -1.44 3.14 -1.76; Zn 61: -0.88 -1.21 2.80; O 120: -1.25 -0.17 -4.57; Ga 38: 2.94 -1.45 0.16; O 143: 2.73 -0.98 -2.88; In 19: 1.37 -2.61 -2.46; O 107: 1.70 1.40 -4.40; Zn 59: -0.09 1.29 -4.97; O 91: -3.07 1.72 0.39; O 94: 2.01 -2.91 -0.39; In 21: -3.26 2.05 -1.80; O 121: 2.39 2.33 1.46; O 165: 2.98 2.37 -1.88; Zn 66: -0.75 3.83 -0.16; Zn 69: -0.31 2.89 2.68", "about_this_form": ["A wider search in r²SCAN has since found a lower form at this site and charge.", "In r²SCAN this form's highest filled level lies over the conduction edge or within 0.3 eV of it, so in a larger cell the band may take its electrons.", "Its H is bonded as at charge +1, and metals nearby trap the two further electrons. Except in Ga-rich films with no In, such forms nearly always lie over their site's form at +1 in HSE06, even with the Fermi level at the conduction edge."], "atoms": [{"line": "O 1s of atom 96", "is": "the most changed O within 4 Å", "neighbours_(and_how_many_O_each_metal_has)": "Zn at 1.95 Å (4 O), Ga at 1.95 Å (4 O), Zn at 1.97 Å (4 O), Ga at 2.03 Å (4 O)", "from_the_defect_Å": 2.38, "in_the_perfect_film": "Ga at 1.88 Å (4 O), Ga at 1.97 Å (5 O), Zn at 2.05 Å (4 O), Zn at 2.07 Å (4 O)", "moved_from_there_Å": 0.28, "initial-state_shift_in_r²SCAN_eV": 0.18, "of_which_the_change_from_the_perfect_film_eV": -0.42, "shift_with_the_hole_eV": {"r²SCAN": 0.14, "LAK": 0.11, "HSE06": 0.1}}, {"line": "Ga 2p of atom 25", "is": "the nearest metal to an H on metal", "neighbours": "O at 1.90, 1.90, 1.94 and 2.03 Å; H at 1.66 Å; nearest metal Ga at 2.82 Å", "from_the_defect_Å": 1.66, "in_the_perfect_film": "O at 1.93, 1.96, 1.96, 1.97 and 1.97 Å; nearest metal Ga at 2.91 Å", "moved_from_there_Å": 0.36, "initial-state_shift_in_r²SCAN_eV": -0.01, "of_which_the_change_from_the_perfect_film_eV": -0.16, "shift_with_the_hole_eV": {"r²SCAN": -0.2, "LAK": -0.2, "HSE06": -0.23}}, {"line": "Ga 2p of atom 29", "is": "a metal with a share of the trapped electrons", "neighbours": "O at 1.89, 1.92 and 2.00 Å; nearest metal Zn at 2.60 Å", "from_the_defect_Å": 1.37, "in_the_perfect_film": "O at 1.86, 1.87, 1.87 and 1.93 Å; nearest metal Ga at 2.91 Å", "moved_from_there_Å": 0.7, "s_electrons_gained_in_r²SCAN": 0.14, "initial-state_shift_in_r²SCAN_eV": -0.38, "of_which_the_change_from_the_perfect_film_eV": -0.27, "shift_with_the_hole_eV": {"r²SCAN": -0.95, "LAK": -1.01, "HSE06": -1.05}}, {"line": "Zn 2p of atom 70", "is": "a metal with a share of the trapped electrons", "neighbours": "O at 2.06, 2.16, 2.17 and 2.26 Å; nearest metal Ga at 2.60 Å", "from_the_defect_Å": 1.94, "in_the_perfect_film": "O at 1.95, 2.02, 2.13, 2.16 and 2.18 Å; nearest metal In at 3.16 Å", "moved_from_there_Å": 0.24, "s_electrons_gained_in_r²SCAN": 0.08, "initial-state_shift_in_r²SCAN_eV": 0.09, "of_which_the_change_from_the_perfect_film_eV": 0.51, "shift_with_the_hole_eV": {"r²SCAN": -0.45, "LAK": -0.49, "HSE06": -0.53}}], "other_atoms_within_4_Å": {"columns": "the atom (and its neighbours), its distance from the defect in Å, its initial-state shift in r²SCAN, and the change in that from the perfect film, in eV", "rows": ["Ga 47 (4 O and 1 H, was 4 O) 1.83 -0.18 -0.16", "O 154 (InGa2, was InGa3) 2.06 -0.36 -0.10", "O 118 (InGa2Zn) 2.40 0.11 -0.22", "O 133 (Ga2Zn2) 2.43 0.42 -0.28", "O 159 (InGaZn) 2.52 -0.45 -0.30", "O 132 (InGaZn) 2.56 -0.41 -0.24", "Zn 57 (4 O) 2.96 -0.10 -0.10", "O 83 (InGaZn) 3.09 -0.34 -0.05", "Zn 61 (5 O, was 4 O) 3.17 -0.41 -0.03", "O 120 (In2GaZn) 3.24 0.05 -0.32", "Ga 38 (4 O) 3.28 -0.21 -0.11", "O 143 (In2GaZn) 3.36 -0.19 -0.21", "In 19 (5 O) 3.42 -0.38 -0.15", "O 107 (InZn3) 3.47 0.04 -0.29", "Zn 59 (3 O) 3.50 0.67 -0.13", "O 91 (In2Ga) 3.54 -0.37 0.10", "O 94 (InGaZn) 3.56 -0.15 -0.14", "In 21 (6 O) 3.61 -0.34 -0.16", "O 121 (InGaZn) 3.64 -0.61 -0.23", "O 165 (InGaZn) 3.65 -0.30 -0.12", "Zn 66 (4 O) 3.81 -0.07 -0.24", "Zn 69 (4 O) 3.95 -0.13 -0.25"]}, "initial-state_shifts_in_r²SCAN_of_the_cell's_95_O": {"mean_change_from_the_perfect_film_of_the_14_within_4_Å_eV": -0.2, "greatest_eV": {"here": 1.16, "at_the_same_sites_in_the_perfect_film": 1.13}, "number_over_+0.8_eV": {"here": 1, "at_the_same_sites_in_the_perfect_film": 1}}, "rough_addition_to_the_shifts_beside_the_defect_if_it_were_alone,_with_no_background_or_free_carriers,_as_a_point_charge_in_the_film's_calculated_static_permittivity_eV": -0.2, "mean_seconds_for_one_hole_on_16_vCPUs,_with_the_last_two_starting_from_r²SCAN's_orbitals": {"the start in PBEsol": 226, "r²SCAN": 377, "LAK": 453, "HSE06": 2514}, "run_times": ["r²SCAN ground state, with core levels and field gradients, in VASP, 2 runs (168 atoms): 814 to 1,881 s each on 16 vCPUs (Intel Xeon).", "single points with a core hole in r²SCAN, then LAK, then HSE06, in VASP, 4 runs (168 atoms): 3,400 to 3,826 s each on 16 vCPUs (AMD EPYC, Intel Xeon).", "LAK ground state, with core levels and field gradients, in VASP (168 atoms): 1,028 s on 16 vCPUs (AMD EPYC).", "HSE06 ground state, with core levels and field gradients, in VASP (168 atoms): 3,148 s on 16 vCPUs (AMD EPYC)."]}